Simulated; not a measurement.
{"formula": "Mn2Pd6B", "space_group": "Fm-3m", "property": "optical response and colour of a metal", "method": {"name": "r²SCAN", "program": "dft", "known_error": "In our tests on 21 metals, its reflectance near 633 nm missed the measured one by 4 percentage points in the median, but by 19 to 28 in copper, TiN and AuAl₂, and in an earlier test by 38 in VN."}, "notes": ["The spectrum is that of independent particles, without local fields or spin–orbit coupling. The free electrons' damping isn't calculated, but taken as 0.1 eV. The transitions between bands are smeared by 0.1 eV, and their lifetimes, which would smooth peaks and dips, are left out.", "A reflectance is a flat surface's at normal incidence, and the colour is that of its mirror reflection in daylight. They and ε are means over polarisations. The film is free-standing and has that mean ε, and the sunlight is AM1.5G. The sphere is far smaller than the wavelength, and a value for a range is a mean over photon energy.", "These are the figures of the magnetic order that is given, and can change much with that order. The plasma energy and colour can be far off if the moments are false.", "The lowest plasmon is taken as the first energy at which ε₁ rises through zero with an ε₂ under 2, or under 5 if that zero is sharp. The strongest peak of energy loss can lie far higher. Over 8 eV ε₁ often grazes zero, so the plasmon can be many eV wide, and another zero could have counted. Its energy hasn't been tested against measurement.", "The remaining notes are on the crystal's structure and ground state.", "r²SCAN can give a metal moments that are too large, or that the real one lacks, and can choose the wrong order."], "values": {"unscreened_plasma_energy_of_free_electrons_eV": 4.65, "lowest_plasmon_eV": 22.69, "interband_onset_eV": null, "reflectance_percent": {"450 nm": 59, "550 nm": 63, "633 nm": 64, "650 nm": 64}, "permittivity_at_633_nm": {"ε1": -6.8, "ε2": 30}, "interband_ε2": {"0.5 eV": 31, "0.75 eV": 20, "1 eV": 23, "1.25 eV": 23, "1.5 eV": 31, "2 eV": 27, "3 eV": 11, "5 eV": 5.3}, "plasmonic_quality_−ε1/ε2_at_633_nm": 0.23, "colour_CIELAB": {"L*": 83, "a*": -1, "b*": 3, "C*": 3}, "sunlight_absorbed_by_an_opaque_piece_percent": 40, "daylight_through_a_10_nm_film_percent": 18, "absorption_of_a_small_sphere_in_water_um2_per_um3": {"400 to 700 nm": 16, "700 to 1350 nm": 4.4}, "mean_interband_ε2_from_800_to_2500_nm": 24}, "structure": {"cell": {"a": 8.015}, "sites": [["Mn", "8c", 0.25, 0.25, 0.25], ["Pd", "24e", 0.2561, 0, 0], ["B", "4a", 0, 0, 0]], "relaxed_in": "r²SCAN", "starting_structure": "a calculated one from the Alexandria database"}, "ground_state": {"method": "r²SCAN", "program": "dft", "energy_above_hull_meV_per_atom": 0, "magnetic_order": "ferromagnetic"}, "notes_on_the_results": {"notes": ["The mean ε₁ first rises through zero at 1.02 eV, but with an ε₂ of 24 that is too damped to count as a plasmon. The lowest zero that is sharp, or has little loss, is the plasmon at 22.69 eV.", "Up to 8 eV, the mean ε₂ of the transitions between bands has local peaks of 35 at 1.7 eV and 11 at 3.8 eV. It is already over 1 at 0.3 eV, the lowest energy that is looked at, so no onset is given. A clear window, in which it stays under 1 just above the plasmon, is looked for only where the plasmon lies under 5 eV.", "Between 0.5 and 5 eV, a small sphere of it in water absorbs with its most prominent peak at 3.32 eV, where its cross-section for each volume is 45 μm² per μm³ and ε is −2.6 + 7.7i. By 5 eV that cross-section has risen further, to 86. The sphere's plasmon needs ε₁ near −3.5 and a small ε₂."]}, "run_times": {"this_property": ["r²SCAN single point with independent-particle optics (9 atoms, 9×9×9 k-mesh, 157 bands, k·p interpolation between the k-points, spin-polarised): 1.9 min on 4 vCPUs (AMD EPYC)."]}}